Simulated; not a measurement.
{"subject": "A step of wet etching: the Si–N bond of Si(OSiH₃)₂(OH)–NHSiH₃, attacked in water by water, helped by H₃PO₄, with 3 further water molecules", "context": "The cluster is a free molecule that stands for one site of silicon oxynitride, with no lattice to hold it. The etchant is met in hot phosphoric acid. Clusters and etchants are crossed systematically, so this needn't be a workable etch, and one step's rate isn't a film's etch rate.", "cluster_smiles": "O[Si:1](O[SiH3])(O[SiH3])[NH:2][SiH3]", "etchant_smiles": "[OH2:3].OP(O)(O)=O", "numbered_atoms": "1 is the centre, 2 leaves it, and 3 or an atom like it attacks. Protons on N, O, S and halogens are free to move, so the names are of the starting forms.", "total_charge": 0, "method": {"search": "A learned potential (OrbMol-v2), with a correction for the solvent that we fitted to DFT, searched at random for the complexes, intermediates and saddles, with protons passing directly or by way of the other molecules. It kept only paths on which the named etchant breaks the named bond, though a water may bind the centre too, and which leave the cluster's other bonds whole. So an attack by another of the molecules, on another bond or on a capping group may be faster. Most of that search ran on a quicker network that we taught to copy the potential, which then refined the lowest. All structures are closed shells, so no path by way of radicals, or of the solid's own electrons and holes, was searched.", "structures_and_vibrations": "B3LYP-D4 in PySCF, in a C-PCM continuum of water with SMD's radii (but at least 2 Å for metals), then converged the lowest candidates, followed each saddle downhill to both its ends by relaxations in short steps, and gave the vibrations, by differences of its forces. Its basis is def2-SVP on H to F, and def2-TZVP on heavier atoms without the main groups' f functions, with diffuse functions on N, chalcogens and halogens. Every structure, vibration and energy here is from DFT or beyond. ", "energies": "Final energies are single points by PySCF, in the def2-TZVPD basis with density fitting, in SMD's continuum of water at 25 °C, with SMD18's radii for Br and I and at least 2 Å for each metal. Elements past Kr have def2's scalar-relativistic core potentials, and there is no other relativity, no spin–orbit coupling and no counterpoise correction. The second continuum is C-PCM, with 1.2 times the van der Waals radii (1.32 Å for H, and at least 2.4 Å for metals) and no surface tensions. The values in a vacuum are on the same structures. There most ions with two or more negative charges don't bind their last electrons, which only the basis holds in. CCSD(T) is a composite estimate of its basis limit in a vacuum, with ωB97M-V's solvation energy added: Hartree–Fock in quadruple zeta, MP2's correlation extrapolated from triple and quadruple zeta (both by PySCF), and Psi4's DLPNO-CCSD(T) less its local MP2 in triple zeta, with its normal cut-offs, but for a tight one on pairs and looser ones on triples. The bases are jun-cc-pV(n+d)Z for H, B to F and Al to Cl, cc-pwCVnZ for the d block, and aug-cc-pwCVnZ less its highest diffuse shell for the heavier p block, with core potentials from Cu on. The d block's outer cores and the heavier p block's d shells are correlated, and other cores are frozen. On 14 small reactions of ours, the local approximation was 0.014 eV (0.6% of their mean size) from canonical CCSD(T) on average, and at most 0.04 eV (3%), and bound every complex a little too weakly.", "charges_and_bond_orders": "Charges, Wiberg's bond orders (both in intrinsic atomic orbitals) and frontier levels are ωB97M-V's in SMD. Atoms are numbered by their lines in that point's own structure, and angles are in degrees.", "free_energies": "A free energy adds to each method's energy the zero-point and thermal terms of a rigid rotor and harmonic oscillator, with Grimme's free-rotor entropy for soft modes, at 1 mol/L. Each state is the lowest arrangement that was found for it, with no symmetry number or entropy of conformers, so values are for one bond. Changes of conformer and of hydrogen bonds, the moves of protons away from an intermediate's centre or within the reactants' and products' complexes, and a metal's uptake of water are all taken to be fast.", "barriers_and_rates": "The barrier is the largest rise in free energy along the path, from the separate reactants, their complex, or any intermediate that is reached before that rise's top. B3LYP-D4, with estimated thermal terms, judges which minima off the path are so reached. But where such a minimum seemed deep enough to raise the barrier, and its way in lay within about 30 kJ/mol of that top, ωB97M-V at 25 °C settles it for all methods. Every method's barrier is along the path that is lowest by ωB97M-V, which needn't be its own lowest. Rates are Eyring's, with no tunnelling or recrossing. The continuum is that of pure water at 25 °C at every temperature, which is a rough stand-in for a hot or concentrated bath, and its own entropy is counted in the energy. Bringing molecules together costs a gas's entropy here, so a barrier from the separate reactants probably grows too fast with temperature, by roughly 15 kJ/mol in 100 K, and these rates give no reliable activation energy."}, "known_errors": "These calculations missed their check against measurements, in every method. On 31 measured rates of molecules in water, ωB97M-V's barriers are 13 kJ/mol (17%) off on average, which is over a hundredfold in rate. It orders 49 of 53 clearly different pairs of molecules' rates rightly, but its differences are about as far off as the measured ones are large. Against 19 etch rates of Si, Ge and their compounds, each taken as one site's barrier, it's 27 kJ/mol (30%) off, and orders only 16 of 21 clear pairs rightly, so it doesn't predict selectivities. Its 22 activation energies are 30 kJ/mol (51%) too low on average. No molecule tested an oxidation, fluoride's attack on Si, or any bond of Si or Ge but Si–O, and nothing tested HfO₂, ZrO₂, a low-k film or any III–V compound but AlN. For Si–N bonds, ωB97M-V's barriers are 38 kJ/mol (40%) too low on average against six etch rates of silicon nitride, and they wrongly make it faster than silica in dilute HF. Water's own path also runs in such a bath, so a barrier above water's doesn't mean that this etchant slows the step. In our own tests, three new searches in place of the one, with an earlier and less thorough way of following them up, moved 102 barriers by 4 kJ/mol (6%) on average, 13 of them by over 10, and by at most 26. Converging and vibrating the structures again in a triple-zeta basis on every atom moved 21 smaller cases' barriers by 1.2 kJ/mol (1.4%) on average, and by at most 4. The forces leave out the grid's response. Adding it, on a finer grid, moved 34 structures' free energies by 0.3 kJ/mol on average (0.4% of a typical barrier), and by at most 3.", "separate_reactants": {"about": "The zero of every level is the cluster alone at 1 mol/L, and the etchant together with its waters at 1 mol/L, each in the continuum.", "cluster": {"centre": "Si2", "centre's_charge": 1.91, "centre's_neighbours": [{"atoms": "Si2–N3", "group": "NH(Si), which leaves", "length_ang": 1.701, "bond_order": 0.78, "charge": -1.21, "hydrogen_bonds_accepted": 0}, {"atoms": "Si2–O1", "group": "OH", "length_ang": 1.638, "bond_order": 0.76, "charge": -0.9, "hydrogen_bonds_accepted": 0, "angle_from_the_leaving_atom": 113}, {"atoms": "Si2–O5", "group": "O(Si)", "length_ang": 1.63, "bond_order": 0.71, "charge": -1.02, "hydrogen_bonds_accepted": 0, "angle_from_the_leaving_atom": 105}, {"atoms": "Si2–O7", "group": "O(Si)", "length_ang": 1.63, "bond_order": 0.72, "charge": -1.02, "hydrogen_bonds_accepted": 0, "angle_from_the_leaving_atom": 114}], "highest_filled_eV": -9.947, "lowest_empty_eV": 0.745}, "etchant_with_its_waters": {"molecules": "H₃PO₄ + 4 H₂O", "highest_filled_eV": -11.133}}, "mechanism": "associative: the centre takes a new group, and the bond breaks afterwards", "lowest_path_found": [{"point": "the reactants' complex", "molecules": "Si₄H₁₂NO₃⁺ + H₂PO₄⁻ + 4 H₂O", "free_energy_at_25_C_kJ_per_mol": {"ωB97M-V": 40.7, "PBE0-D3(BJ)": 29.7, "r²SCAN-D4": 32.3, "LC-ωPBE-D3(BJ)": 35.7}, "energy_without_thermal_terms_by_ωB97M-V_kJ_per_mol": -29.2, "centre": "Si2", "centre's_charge": 1.93, "centre's_neighbours": [{"atoms": "Si2–N7", "group": "NH₂(Si), which leaves", "length_ang": 1.812, "bond_order": 0.56, "charge": -0.99, "hydrogen_bonds_accepted": 0}, {"atoms": "Si2–O1", "group": "OH", "length_ang": 1.599, "bond_order": 0.85, "charge": -0.93, "hydrogen_bonds_accepted": 0, "angle_from_the_leaving_atom": 109}, {"atoms": "Si2–O3", "group": "O(Si)", "length_ang": 1.604, "bond_order": 0.76, "charge": -1.01, "hydrogen_bonds_accepted": 0, "angle_from_the_leaving_atom": 105}, {"atoms": "Si2–O5", "group": "O(Si)", "length_ang": 1.609, "bond_order": 0.75, "charge": -1.01, "hydrogen_bonds_accepted": 0, "angle_from_the_leaving_atom": 105}]}, {"point": "saddle 1", "what": "Between the two ends of its descents, Si2–O16 forms.", "unstable_mode_per_cm": "134i", "that_mode_mostly_changes": ["Si2–O16"], "free_energy_at_25_C_kJ_per_mol": {"ωB97M-V": 58.1, "PBE0-D3(BJ)": 60.9, "r²SCAN-D4": 58.3, "LC-ωPBE-D3(BJ)": 56.4}, "energy_without_thermal_terms_by_ωB97M-V_kJ_per_mol": -21.3, "centre": "Si2", "centre's_charge": 1.88, "centre's_neighbours": [{"atoms": "Si2–N7", "group": "NH₂(Si), which leaves", "length_ang": 1.876, "bond_order": 0.51, "charge": -0.95, "hydrogen_bonds_accepted": 0}, {"atoms": "Si2–O1", "group": "OH", "length_ang": 1.618, "bond_order": 0.81, "charge": -0.92, "hydrogen_bonds_accepted": 0, "angle_from_the_leaving_atom": 100}, {"atoms": "Si2–O3", "group": "O(Si)", "length_ang": 1.613, "bond_order": 0.74, "charge": -1.01, "hydrogen_bonds_accepted": 0, "angle_from_the_leaving_atom": 96}, {"atoms": "Si2–O5", "group": "O(Si)", "length_ang": 1.619, "bond_order": 0.74, "charge": -1.0, "hydrogen_bonds_accepted": 0, "angle_from_the_leaving_atom": 96}, {"atoms": "Si2–O16", "group": "OH₂", "length_ang": 2.334, "bond_order": 0.2, "charge": -0.74, "hydrogen_bonds_accepted": 0, "angle_from_the_leaving_atom": 177}]}, {"point": "intermediate 1", "what": "an adduct", "molecules": "Si₄H₁₄NO₄⁺ + H₂PO₄⁻ + 3 H₂O", "free_energy_at_25_C_kJ_per_mol": {"ωB97M-V": 38.3, "PBE0-D3(BJ)": 35.3, "r²SCAN-D4": 31.1, "LC-ωPBE-D3(BJ)": 32.9}, "energy_without_thermal_terms_by_ωB97M-V_kJ_per_mol": -42.6, "centre": "Si2", "centre's_charge": 1.86, "centre's_neighbours": [{"atoms": "Si2–N7", "group": "NH₂(Si), which leaves", "length_ang": 1.975, "bond_order": 0.42, "charge": -0.93, "hydrogen_bonds_accepted": 0}, {"atoms": "Si2–O1", "group": "OH", "length_ang": 1.651, "bond_order": 0.73, "charge": -0.88, "hydrogen_bonds_accepted": 1, "angle_from_the_leaving_atom": 86}, {"atoms": "Si2–O3", "group": "O(Si)", "length_ang": 1.636, "bond_order": 0.7, "charge": -1.01, "hydrogen_bonds_accepted": 0, "angle_from_the_leaving_atom": 89}, {"atoms": "Si2–O5", "group": "O(Si)", "length_ang": 1.643, "bond_order": 0.7, "charge": -1.01, "hydrogen_bonds_accepted": 0, "angle_from_the_leaving_atom": 89}, {"atoms": "Si2–O16", "group": "OH₂", "length_ang": 1.843, "bond_order": 0.46, "charge": -0.72, "hydrogen_bonds_accepted": 0, "angle_from_the_leaving_atom": 179}]}, {"point": "saddle 2", "what": "Between the two ends of its descents, H37 moves from O16 to O13.", "unstable_mode_per_cm": "597i", "that_mode_mostly_changes": ["O16–H37", "O13–H37"], "free_energy_at_25_C_kJ_per_mol": {"ωB97M-V": 35.9, "PBE0-D3(BJ)": 33.0, "r²SCAN-D4": 26.7, "LC-ωPBE-D3(BJ)": 30.5}, "energy_without_thermal_terms_by_ωB97M-V_kJ_per_mol": -33.9, "note": "By ωB97M-V, with the thermal terms, it lies under a neighbouring minimum, and so is no barrier from that side.", "centre": "Si2", "centre's_charge": 1.85, "centre's_neighbours": [{"atoms": "Si2–N7", "group": "NH₂(Si), which leaves", "length_ang": 1.976, "bond_order": 0.43, "charge": -0.93, "hydrogen_bonds_accepted": 0}, {"atoms": "Si2–O1", "group": "OH", "length_ang": 1.656, "bond_order": 0.73, "charge": -0.89, "hydrogen_bonds_accepted": 1, "angle_from_the_leaving_atom": 86}, {"atoms": "Si2–O3", "group": "O(Si)", "length_ang": 1.641, "bond_order": 0.69, "charge": -1.01, "hydrogen_bonds_accepted": 0, "angle_from_the_leaving_atom": 89}, {"atoms": "Si2–O5", "group": "O(Si)", "length_ang": 1.651, "bond_order": 0.69, "charge": -1.01, "hydrogen_bonds_accepted": 0, "angle_from_the_leaving_atom": 89}, {"atoms": "Si2–O16", "group": "OH", "length_ang": 1.824, "bond_order": 0.49, "charge": -0.77, "hydrogen_bonds_accepted": 1, "angle_from_the_leaving_atom": 178}], "other_changing_bonds": [{"atoms": "O13–H37", "length_ang": 1.188, "bond_order": 0.44}, {"atoms": "O16–H37", "length_ang": 1.219, "bond_order": 0.4}]}, {"point": "intermediate 2", "what": "an adduct", "molecules": "Si₄H₁₃NO₄ + H₂PO₄⁻ + H₃O⁺ + 2 H₂O", "free_energy_at_25_C_kJ_per_mol": {"ωB97M-V": 35.4, "PBE0-D3(BJ)": 31.3, "r²SCAN-D4": 24.9, "LC-ωPBE-D3(BJ)": 31.6}, "energy_without_thermal_terms_by_ωB97M-V_kJ_per_mol": -54.8, "centre": "Si2", "centre's_charge": 1.84, "centre's_neighbours": [{"atoms": "Si2–N7", "group": "NH₂(Si), which leaves", "length_ang": 2.04, "bond_order": 0.39, "charge": -0.93, "hydrogen_bonds_accepted": 0}, {"atoms": "Si2–O1", "group": "OH", "length_ang": 1.694, "bond_order": 0.66, "charge": -0.86, "hydrogen_bonds_accepted": 1, "angle_from_the_leaving_atom": 84}, {"atoms": "Si2–O3", "group": "O(Si)", "length_ang": 1.716, "bond_order": 0.6, "charge": -1.02, "hydrogen_bonds_accepted": 0, "angle_from_the_leaving_atom": 175}, {"atoms": "Si2–O5", "group": "O(Si)", "length_ang": 1.664, "bond_order": 0.67, "charge": -1.01, "hydrogen_bonds_accepted": 0, "angle_from_the_leaving_atom": 84}, {"atoms": "Si2–O17", "group": "OH", "length_ang": 1.661, "bond_order": 0.72, "charge": -0.89, "hydrogen_bonds_accepted": 1, "angle_from_the_leaving_atom": 90}]}, {"point": "saddle 3", "what": "Between the two ends of its descents, Si2–N7 breaks.", "unstable_mode_per_cm": "141i", "that_mode_mostly_changes": ["Si2–N7"], "free_energy_at_25_C_kJ_per_mol": {"ωB97M-V": 29.3, "PBE0-D3(BJ)": 31.5, "r²SCAN-D4": 25.1, "LC-ωPBE-D3(BJ)": 31.5}, "energy_without_thermal_terms_by_ωB97M-V_kJ_per_mol": -43.9, "note": "By ωB97M-V, with the thermal terms, it lies under a neighbouring minimum, and so is no barrier from that side.", "centre": "Si2", "centre's_charge": 1.89, "centre's_neighbours": [{"atoms": "Si2–N7", "group": "NH₂(Si), which leaves", "length_ang": 2.472, "bond_order": 0.19, "charge": -0.97, "hydrogen_bonds_accepted": 0}, {"atoms": "Si2–O1", "group": "OH", "length_ang": 1.66, "bond_order": 0.7, "charge": -0.86, "hydrogen_bonds_accepted": 1, "angle_from_the_leaving_atom": 77}, {"atoms": "Si2–O3", "group": "O(Si)", "length_ang": 1.633, "bond_order": 0.71, "charge": -1.01, "hydrogen_bonds_accepted": 0, "angle_from_the_leaving_atom": 80}, {"atoms": "Si2–O5", "group": "O(Si)", "length_ang": 1.662, "bond_order": 0.67, "charge": -1.02, "hydrogen_bonds_accepted": 0, "angle_from_the_leaving_atom": 176}, {"atoms": "Si2–O17", "group": "OH", "length_ang": 1.643, "bond_order": 0.73, "charge": -0.86, "hydrogen_bonds_accepted": 1, "angle_from_the_leaving_atom": 82}]}, {"point": "the products' complex", "molecules": "Si₃H₈O₄ + H₂PO₄⁻ + SiH₆N⁺ + 3 H₂O", "free_energy_at_25_C_kJ_per_mol": {"ωB97M-V": -25.0, "PBE0-D3(BJ)": -29.3, "r²SCAN-D4": -32.2, "LC-ωPBE-D3(BJ)": -29.0}, "energy_without_thermal_terms_by_ωB97M-V_kJ_per_mol": -101.1, "centre": "Si2", "centre's_charge": 1.93, "centre's_neighbours": [{"atoms": "Si2–N7", "group": "NH₃(Si), which leaves", "length_ang": 3.69, "bond_order": 0, "charge": -0.8, "hydrogen_bonds_accepted": 0}, {"atoms": "Si2–O1", "group": "OH", "length_ang": 1.623, "bond_order": 0.79, "charge": -0.93, "hydrogen_bonds_accepted": 0}, {"atoms": "Si2–O3", "group": "O(Si)", "length_ang": 1.635, "bond_order": 0.7, "charge": -1.02, "hydrogen_bonds_accepted": 0}, {"atoms": "Si2–O5", "group": "O(Si)", "length_ang": 1.619, "bond_order": 0.74, "charge": -1.01, "hydrogen_bonds_accepted": 0}, {"atoms": "Si2–O16", "group": "OH", "length_ang": 1.636, "bond_order": 0.74, "charge": -0.92, "hydrogen_bonds_accepted": 1}]}], "barrier": {"at_25_C_kJ_per_mol": {"ωB97M-V": 58.1, "PBE0-D3(BJ)": 60.9, "r²SCAN-D4": 58.3, "LC-ωPBE-D3(BJ)": 56.4, "ωB97M-V in C-PCM": 63.2}, "range_over_the_methods_kJ_per_mol": 6.8, "that_range_as_percent_of_ωB97M-V's_barrier": 12, "by_ωB97M-V_it_runs": "from the separate reactants to saddle 1", "its_parts_by_ωB97M-V_kJ_per_mol": {"energy_in_a_vacuum": -53.2, "the_continuum": 32.0, "zero_point_energy": 17.2, "thermal_enthalpy": -2.9, "minus_T_times_entropy": 65.0}, "the_same_rise_by_the_structures'_B3LYP-D4_kJ_per_mol": 55.1}, "rates": [{"celsius": 25, "barrier_by_ωB97M-V_kJ_per_mol": 58.1, "log10_of_the_rate_per_second_with_1_mol_per_L_of_etchant": {"ωB97M-V": 2.6, "PBE0-D3(BJ)": 2.1, "r²SCAN-D4": 2.6, "LC-ωPBE-D3(BJ)": 2.9, "ωB97M-V in C-PCM": 1.7}, "log10_of_the_dilute_rate_constant_from_the_separate_reactants_by_ωB97M-V_L_per_mol_s": 2.6}, {"celsius": 80, "barrier_by_ωB97M-V_kJ_per_mol": 70.1, "log10_of_the_rate_per_second_with_1_mol_per_L_of_etchant": {"ωB97M-V": 2.5, "PBE0-D3(BJ)": 2.1, "r²SCAN-D4": 2.5, "LC-ωPBE-D3(BJ)": 2.7, "ωB97M-V in C-PCM": 1.7}}, {"celsius": 160, "barrier_by_ωB97M-V_kJ_per_mol": 87.6, "log10_of_the_rate_per_second_with_1_mol_per_L_of_etchant": {"ωB97M-V": 2.4, "PBE0-D3(BJ)": 2.1, "r²SCAN-D4": 2.4, "LC-ωPBE-D3(BJ)": 2.6, "ωB97M-V in C-PCM": 1.8}}], "other_minima": [{"point": "intermediate 3", "what": "an adduct", "molecules": "Si₄H₁₄PNO₇ + 4 H₂O", "free_energy_at_25_C_kJ_per_mol": {"ωB97M-V": 12.3, "PBE0-D3(BJ)": 10.9, "r²SCAN-D4": 9.1, "LC-ωPBE-D3(BJ)": 5.5}, "energy_without_thermal_terms_by_ωB97M-V_kJ_per_mol": -65.9, "centre": "Si2", "centre's_charge": 1.85, "centre's_neighbours": [{"atoms": "Si2–N7", "group": "NH₂(Si), which leaves", "length_ang": 1.994, "bond_order": 0.41, "charge": -0.93, "hydrogen_bonds_accepted": 0}, {"atoms": "Si2–O1", "group": "OH", "length_ang": 1.658, "bond_order": 0.73, "charge": -0.9, "hydrogen_bonds_accepted": 1, "angle_from_the_leaving_atom": 86}, {"atoms": "Si2–O3", "group": "O(Si)", "length_ang": 1.649, "bond_order": 0.69, "charge": -1.01, "hydrogen_bonds_accepted": 0, "angle_from_the_leaving_atom": 87}, {"atoms": "Si2–O5", "group": "O(Si)", "length_ang": 1.638, "bond_order": 0.7, "charge": -1.01, "hydrogen_bonds_accepted": 0, "angle_from_the_leaving_atom": 88}, {"atoms": "Si2–O13", "group": "O(P)", "length_ang": 1.816, "bond_order": 0.49, "charge": -0.96, "hydrogen_bonds_accepted": 1, "angle_from_the_leaving_atom": 179}], "imaginary_modes_counted_as_real_per_cm": ["24i"]}], "net_reaction": {"about": "That bond's reaction with the neutral reagent, between separate molecules in the continuum with no explicit water, each at 1 mol/L but for water, which is pure. Against eight measured equilibria, ωB97M-V's net reactions are 28 kJ/mol (109%) too favourable for the four in which HF replaces a borate's OH, and 6 (47%) off on average for the rest.", "smiles": "O + O[Si](N[SiH3])(O[SiH3])O[SiH3] >> N[SiH3] + O[Si](O)(O[SiH3])O[SiH3]", "free_energy_at_25_C_kJ_per_mol": {"ωB97M-V": -36.1, "PBE0-D3(BJ)": -32.4, "r²SCAN-D4": -39.0, "LC-ωPBE-D3(BJ)": -30.1, "CCSD(T)": -35.6}, "energy_without_thermal_terms_by_ωB97M-V_kJ_per_mol": -17.5}, "other_saddles_or_held_points": {"about": "These are the structures' own B3LYP-D4 energies, with no thermal terms, above the reactants' complex. None is on the paths above.", "list": [{"between": ["intermediate 3", "an adduct"], "is_a_saddle": true, "energy_kJ_per_mol": 27.0, "changing_bonds_ang": ["Si–O 2.52"]}, {"between": ["the reactants' complex", "intermediate 3"], "is_a_saddle": true, "energy_kJ_per_mol": 30.8, "changing_bonds_ang": ["Si–O 1.94", "O–H 1.61", "O–H 1.17", "O–H 1.26"]}, {"between": ["an adduct", "an adduct"], "is_a_saddle": true, "energy_kJ_per_mol": 35.2, "changing_bonds_ang": ["O–H 1.14", "O–H 1.29"]}, {"between": ["intermediate 2", "an adduct"], "is_a_saddle": true, "energy_kJ_per_mol": 48.3, "changing_bonds_ang": ["Si–O 2.54"]}, {"between": ["the reactants' complex", "an adduct"], "is_a_saddle": true, "energy_kJ_per_mol": 53.3, "changing_bonds_ang": ["Si–O 2.41"]}, {"between": ["intermediate 1", "an adduct"], "is_a_saddle": true, "energy_kJ_per_mol": 54.3, "changing_bonds_ang": ["N–H 1.32", "O–H 1.19"]}]}, "starts_in_the_search": 9350, "series": ["Si(OH)–NHSiH₃, with NHSiH₃ or OSiH₃ on the centre, in which what changes is the number of OSiH₃ groups on the centre", "Si(OSiH₃)₂(OH)–NHSiH₃ with each etchant"], "structures_ang": {"the separate cluster": ["O -2.642 -0.299 -0.688", "Si -1.043 -0.126 -0.378", "N -0.275 1.007 -1.388", "Si 0.816 2.270 -0.908", "O -0.769 0.400 1.140", "Si -0.181 0.034 2.635", "O -0.471 -1.644 -0.534", "Si 0.899 -2.505 -0.849", "H -3.190 0.500 -0.712", "H -0.459 0.936 -2.390", "H 0.129 3.364 -0.174", "H 1.883 1.741 -0.023", "H 1.424 2.828 -2.140", "H 0.655 1.166 3.096", "H 0.636 -1.202 2.563", "H -1.313 -0.168 3.570", "H 1.018 -2.733 -2.309", "H 0.794 -3.804 -0.147", "H 2.089 -1.764 -0.366"], "the reactants' complex": ["O -1.030 1.342 1.238", "Si 0.117 1.707 0.186", "O 1.603 1.674 0.790", "Si 3.250 1.763 0.823", "O -0.192 3.105 -0.548", "Si -1.136 4.429 -0.853", "N 0.128 0.478 -1.145", "Si 0.557 1.019 -2.835", "O 1.694 -1.482 2.273", "O -2.743 -2.211 3.649", "P -2.091 -1.950 2.336", "O -3.213 -1.428 1.320", "O -0.928 -0.968 2.305", "O -1.586 -3.350 1.748", "O 1.723 -1.667 -0.385", "O -0.488 -3.185 -0.693", "O -2.177 -1.122 -1.138", "H 1.833 -1.627 0.607", "H 3.807 0.829 -0.181", "H 3.702 1.389 2.180", "H 3.665 3.149 0.509", "H -1.015 5.382 0.274", "H -0.642 5.045 -2.103", "H -2.545 4.002 -1.011", "H -0.807 -0.008 -1.181", "H 1.802 1.802 -2.716", "H -0.575 1.825 -3.325", "H 0.748 -0.217 -3.618", "H 1.873 -2.312 2.740", "H 0.712 -1.343 2.352", "H -1.026 0.428 1.694", "H 0.788 -0.304 -0.871", "H -2.881 -1.254 0.395", "H 2.610 -1.769 -0.763", "H -0.372 -4.011 -1.187", "H 0.399 -2.743 -0.663", "H -1.143 -3.303 0.854", "H -2.770 -1.155 -1.904", "H -1.648 -1.960 -1.153"], "saddle 1": ["O -2.031 0.287 0.961", "Si -0.578 -0.390 1.172", "O 0.298 -0.847 -0.103", "Si 1.151 -1.951 -0.975", "O -0.310 -1.126 2.589", "Si -0.193 -2.559 3.402", "N 0.433 1.143 1.556", "Si 2.091 0.873 2.248", "O -1.753 0.401 -2.744", "O 0.578 2.601 -0.812", "P 1.431 2.096 -1.946", "O 1.802 3.417 -2.791", "O 0.917 1.013 -2.833", "O 2.836 1.568 -1.364", "O -2.079 2.345 -0.716", "O -1.733 -2.361 0.692", "O -2.523 -2.031 -1.839", "H -1.116 2.579 -0.793", "H 0.509 -2.151 -2.292", "H 1.186 -3.238 -0.240", "H 2.532 -1.454 -1.153", "H -1.543 -3.122 3.636", "H 0.456 -2.262 4.698", "H 0.633 -3.515 2.632", "H 0.509 1.710 0.672", "H 1.927 0.722 3.706", "H 2.897 2.064 1.913", "H 2.639 -0.344 1.624", "H -2.066 1.080 -2.113", "H -0.780 0.568 -2.792", "H -2.102 1.108 0.397", "H -0.101 1.740 2.202", "H 2.284 3.235 -3.615", "H -2.559 3.170 -0.551", "H -2.045 -2.276 -0.253", "H -2.547 -2.452 1.210", "H 3.282 2.200 -0.775", "H -2.126 -2.688 -2.431", "H -2.205 -1.150 -2.178"], "intermediate 1": ["O -0.532 0.138 1.228", "Si 0.859 -0.356 0.486", "O 1.619 0.650 -0.557", "Si 2.368 0.914 -1.992", "O 1.556 -1.778 0.921", "Si 2.099 -3.199 0.292", "N 1.814 0.518 1.978", "Si 1.159 0.218 3.637", "O -3.020 -0.485 0.430", "O -2.416 2.152 -3.764", "P -1.941 1.551 -2.351", "O -1.175 2.790 -1.708", "O -0.978 0.417 -2.611", "O -3.188 1.230 -1.579", "O -1.948 -2.835 -0.374", "O -0.018 -1.170 -0.916", "O -1.007 2.829 0.919", "H -1.429 -0.150 0.909", "H 3.824 1.049 -1.742", "H 2.146 -0.213 -2.928", "H 1.859 2.172 -2.581", "H 2.982 -3.825 1.302", "H 2.863 -2.948 -0.954", "H 0.964 -4.106 0.000", "H 1.825 1.529 1.794", "H 0.628 -1.155 3.695", "H 2.286 0.373 4.584", "H 0.126 1.237 3.897", "H -3.147 0.157 -0.327", "H -3.714 -0.291 1.078", "H -1.697 2.273 -4.406", "H -1.102 2.789 -0.702", "H 2.799 0.234 1.919", "H -2.510 -2.108 -0.010", "H -1.763 -3.422 0.376", "H -0.709 -1.879 -0.705", "H -0.439 -0.524 -1.609", "H -0.232 3.331 1.217", "H -0.813 1.892 1.155"], "saddle 2": ["O -0.827 -0.350 1.214", "Si 0.532 -0.841 0.405", "O 1.259 0.146 -0.686", "Si 2.069 0.362 -2.091", "O 1.272 -2.254 0.831", "Si 1.623 -3.718 0.164", "N 1.555 0.066 1.832", "Si 0.962 -0.149 3.517", "O -3.222 -1.167 0.364", "O -2.551 1.432 -3.919", "P -2.193 0.971 -2.432", "O -1.417 2.214 -1.850", "O -1.232 -0.194 -2.689", "O -3.404 0.645 -1.617", "O 1.489 2.963 1.183", "O -0.409 -1.631 -0.943", "O -1.172 2.364 0.714", "H -1.717 -0.682 0.909", "H 3.518 0.491 -1.793", "H 1.875 -0.787 -3.008", "H 1.598 1.608 -2.736", "H 2.529 -4.422 1.100", "H 2.301 -3.544 -1.144", "H 0.392 -4.524 -0.025", "H 1.579 1.078 1.608", "H 0.435 -1.517 3.679", "H 2.120 0.052 4.420", "H -0.061 0.881 3.774", "H -3.357 -0.510 -0.368", "H -3.923 -0.984 1.007", "H -3.175 2.176 -3.968", "H -1.338 2.265 -0.830", "H 2.529 -0.244 1.748", "H 1.726 3.624 1.852", "H 1.995 3.212 0.393", "H -1.113 -2.247 -0.685", "H -0.855 -0.901 -1.812", "H -0.259 2.693 0.884", "H -1.133 1.423 0.999"], "intermediate 2": ["O 1.652 -0.447 -1.220", "Si 0.231 -1.194 -0.678", "O 1.083 -2.374 0.231", "Si 1.092 -2.989 1.741", "O -0.529 -2.303 -1.660", "Si -0.513 -3.948 -1.744", "N -0.687 0.171 -1.885", "Si -2.418 -0.142 -2.248", "O 0.612 0.875 2.631", "O -2.262 4.138 0.283", "P -1.327 2.848 0.421", "O -0.599 3.102 1.815", "O -0.344 2.953 -0.725", "O -2.129 1.578 0.468", "O 2.911 1.963 1.671", "O 2.020 2.096 -0.719", "O -0.559 -0.565 0.641", "H 2.445 -0.897 -0.887", "H 1.903 -4.233 1.730", "H -0.275 -3.324 2.218", "H 1.701 -2.043 2.713", "H -0.924 -4.564 -0.459", "H 0.828 -4.455 -2.124", "H -1.489 -4.328 -2.793", "H -0.554 1.134 -1.538", "H -3.060 -0.818 -1.107", "H -3.078 1.154 -2.521", "H -2.470 -0.983 -3.461", "H 0.247 0.221 1.984", "H 0.459 0.508 3.515", "H -0.157 0.135 -2.763", "H -0.167 2.281 2.194", "H 3.049 2.825 2.092", "H 2.141 1.555 2.140", "H 2.398 2.102 0.240", "H -3.000 4.167 0.917", "H 1.912 1.121 -0.967", "H -1.201 0.187 0.538", "H 1.056 2.491 -0.686"], "saddle 3": ["O 1.116 -0.425 -1.550", "Si -0.026 0.683 -1.077", "O 0.269 2.244 -1.457", "Si -0.123 3.301 -2.660", "O -1.238 0.278 -2.139", "Si -2.844 0.103 -2.400", "N 1.870 1.156 0.437", "Si 3.409 1.233 -0.410", "O 1.427 -2.428 0.326", "O -3.190 -3.863 0.957", "P -2.047 -2.927 1.015", "O -1.330 -3.004 2.420", "O -2.543 -1.444 0.812", "O -0.970 -3.226 -0.086", "O -0.148 1.112 2.877", "O 0.768 -1.465 2.832", "O -0.810 0.434 0.346", "H 0.454 1.844 3.087", "H -1.594 3.470 -2.745", "H 0.389 2.811 -3.963", "H 0.509 4.598 -2.329", "H -3.201 -1.336 -2.423", "H -3.177 0.702 -3.715", "H -3.634 0.785 -1.345", "H 1.602 2.041 0.874", "H 4.402 2.047 0.342", "H 3.221 1.856 -1.738", "H 3.931 -0.144 -0.543", "H 1.476 -1.685 -0.316", "H 1.350 -2.007 1.212", "H 0.839 -0.948 -2.320", "H 1.868 0.448 1.176", "H -0.539 -2.399 2.582", "H -0.941 1.266 3.416", "H 1.278 -1.694 3.624", "H 0.499 -0.520 2.938", "H -0.002 -2.914 0.087", "H -1.843 -0.739 0.638", "H -0.478 0.755 1.218"], "the products' complex": ["O -0.099 -1.133 3.021", "Si -0.797 -1.408 1.581", "O 0.293 -1.313 0.366", "Si 1.893 -1.360 -0.034", "O -1.442 -2.893 1.586", "Si -1.444 -4.429 0.989", "N -2.047 -0.011 -1.597", "Si -1.332 -1.421 -2.517", "O 3.391 2.339 -0.889", "O -0.278 2.003 -1.162", "P 0.003 2.464 0.244", "O 0.147 4.062 0.129", "O 1.403 1.945 0.770", "O -1.014 2.107 1.298", "O -0.073 1.438 3.765", "O -2.000 -0.350 1.251", "O 1.710 2.000 -2.999", "H -0.058 -0.194 3.357", "H 2.725 -0.961 1.125", "H 2.241 -2.746 -0.433", "H 2.127 -0.452 -1.173", "H -1.340 -5.375 2.124", "H -0.297 -4.616 0.070", "H -2.713 -4.660 0.261", "H -1.373 0.807 -1.510", "H -1.992 -1.404 -3.836", "H -1.662 -2.635 -1.751", "H 0.114 -1.176 -2.622", "H 4.028 1.609 -0.855", "H -0.429 1.808 2.919", "H -2.270 -0.248 -0.607", "H -2.912 0.344 -2.023", "H 2.187 2.093 0.148", "H 0.343 4.503 0.973", "H -0.750 1.627 4.432", "H -1.724 0.613 1.290", "H 2.901 2.220 -1.744", "H 0.933 2.021 -2.382", "H 1.607 2.781 -3.563"], "intermediate 3": ["O -2.007 0.293 0.293", "Si -0.452 0.445 0.849", "O 0.084 -0.425 2.143", "Si 0.678 -1.924 2.491", "O 0.514 1.644 0.293", "Si 1.193 2.510 -0.917", "N -1.192 1.739 2.175", "Si -2.021 1.011 3.602", "O 2.860 -3.304 -0.935", "O -1.828 -1.818 -1.332", "P -0.338 -1.745 -1.389", "O 0.303 -3.149 -1.149", "O 0.234 -0.756 -0.327", "O 0.221 -1.291 -2.787", "O -2.514 1.984 -1.892", "O -0.876 0.842 -3.746", "O 3.066 -0.633 -0.496", "H -2.391 1.483 -1.055", "H 2.039 -2.098 1.937", "H 0.730 -2.028 3.967", "H -0.218 -2.975 1.955", "H 1.580 1.638 -2.051", "H 0.235 3.535 -1.397", "H 2.401 3.180 -0.379", "H -1.813 2.385 1.674", "H -2.702 -0.226 3.181", "H -3.011 1.997 4.092", "H -0.995 0.760 4.631", "H 3.085 -2.356 -0.746", "H 1.323 -3.214 -1.064", "H -2.158 -0.486 -0.300", "H 3.105 -3.792 -0.133", "H -0.410 2.323 2.493", "H -2.256 2.894 -1.681", "H -1.452 1.287 -3.068", "H -0.211 1.503 -3.991", "H -0.193 -0.431 -3.154", "H 3.296 -0.220 -1.342", "H 2.088 -0.581 -0.445"]}, "run_times": ["search by a learned potential (OrbMol-v2) plus a model of solvation (39 atoms): 1,225 s on 32 vCPUs (AMD EPYC).", "convergence of saddles, with the descents to their ends, by B3LYP-D4 in C-PCM water, in PySCF, 9 runs (39 atoms): 509 to 2,728 s each on 16 vCPUs (AMD EPYC, Intel Xeon).", "relaxation of the lowest candidates by B3LYP-D4 in C-PCM water, in PySCF, 5 runs (39 atoms): 1,007 to 1,349 s each on 16 vCPUs (AMD EPYC).", "vibrations by B3LYP-D4 in C-PCM water, in PySCF, 16 runs (39 atoms): 946 to 1,769 s each on 32 vCPUs (AMD EPYC, Intel Xeon).", "def2-TZVPD single points in PySCF, in four functionals in SMD water, and in ωB97M-V also in C-PCM and a vacuum, 13 runs (39 atoms): 792 to 1,130 s each on 16 vCPUs (AMD EPYC, Intel Xeon).", "search by a learned potential (OrbMol-v2) plus a model of solvation, 3 runs (15 to 20 atoms): 133 to 636 s each on 16 vCPUs (AMD EPYC, Intel Xeon).", "relaxation of the lowest candidates by B3LYP-D4 in C-PCM water, in PySCF, 2 runs (19 to 20 atoms): 182 to 233 s each on 8 vCPUs (AMD EPYC, Intel Xeon).", "vibrations by B3LYP-D4 in C-PCM water, in PySCF, 3 runs (15 to 20 atoms): 145 to 343 s each on 16 vCPUs (AMD EPYC).", "search by a learned potential (OrbMol-v2) plus a model of solvation, 2 runs (3 to 7 atoms): 10 to 22 s each on 4 vCPUs (AMD EPYC).", "relaxation of the lowest candidates by B3LYP-D4 in C-PCM water, in PySCF, 3 runs (3 to 15 atoms): 17 to 315 s each on 4 vCPUs (AMD EPYC, Intel Xeon).", "vibrations by B3LYP-D4 in C-PCM water, in PySCF, 2 runs (3 to 7 atoms): 7 to 32 s each on 4 vCPUs (AMD EPYC).", "def2-TZVPD single points in PySCF, in four functionals in SMD water, and in ωB97M-V also in C-PCM and a vacuum, 5 runs (3 to 20 atoms): 18 to 464 s each on 4 vCPUs (AMD EPYC, Intel Xeon)."]}